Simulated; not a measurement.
{"material": "ZrO2 with N on 3.12% of the anion sites and compensating vacancies on 1.56% of the O sites, stress-free", "wanted": "its permittivity, stiffness and piezoelectric constants", "series": ["Fluorite oxides with 2 N on anion sites and 1 anion vacancy, in a cell of 32 formula units, stress-free: the host changes", "ZrO2 with 2n N on anion sites and n anion vacancies, in a cell of 32 formula units, stress-free: the number n changes"], "method": "Plane-wave PAW DFT in our DFT code, at 0 K, in a neutral periodic cell of 32 formula units, Zr32O61N2, with a smooth cutoff centred at 570 eV (510 in HSE06). Structures were searched with the learned potential PET-MAD, and relaxed on the forces of r²SCAN+rVV10. Vacancies and guest anions are on the lowest sites that a search of each stress-free phase found. The search for the tetragonal phase leans against forms in which Hf and Zr lose their eighth bond, so such a form can lie lower. The cell's edges are relaxed and its angles held, but for the monoclinic one. Values in r²SCAN, PBEsol, LDA and HSE06 are each relaxed again in that functional, on its own lattice. Gaps are between the last filled and the first empty level on four k-points that include Γ, after a search for lower electronic states. Optical permittivities and Born charges are by perturbation theory, on k-points that our DFT code refines. The ions' harmonic response, the stiffness and the Berry phases are by finite differences on the k-point (¼, ¼, ¼), and in HSE06 on those four points.", "definitions": "Permittivities are relative and at fixed strain, stiffnesses are at fixed field, and piezoelectric constants are the proper ones. All are those of one domain, with no part from moving walls, hopping defects or a change of phase. Axes 1, 2 and 3 are x, y and z, which lie along or near each cell's a, b and c. In the polar phase a is the long axis, and c points along the polarisation as counted from the fluorite structure. The tetragonal phase has a cell like the fluorite's, and its fourfold axis is that of its largest shift, which is usually a. d33f is along c, with the plane across it clamped. A mean is a third of the trace. The effective polar frequency is that at which one vibration with all the Born charges' strength would give the ions' part of the permittivity. The shifts are means along axis 3, for a field or a strain along it, and linearity is tested only there. Coordinations are Hoppe's effective ones.", "known_errors": ["Mean errors of r²SCAN+rVV10 against measurements at room temperature, with marks that were set beforehand: monoclinic and polar fluorites' static permittivity, 17% on 4 values (mark 25%); bulk yttria-stabilised zirconia's static permittivity, 21% on 4 values (mark 20%) and 44% on 1 change with doping, which misses; doped tetragonal and cubic films' static permittivity, 41% on 6 values (mark 25%), which misses; yttria-stabilised zirconia's optical permittivity, 9% on 1 value (mark 10%).", "For HfO2 and its alloys alone, the sizes were off by these amounts: static permittivity −31 to +145% (8 values).", "For ZrO2 and its alloys alone, the sizes were off by these amounts: static permittivity −11 to +27% (6 values); optical permittivity +9% (1 value).", "Laboratories differ by up to about half on these permittivities. Stiffnesses, piezoelectric constants, strained films and uncompensated vacancies weren't checked against measurements.", "Against denser k-meshes, in one or two doped cells, the semilocal permittivities, stiffnesses and e33 moved by 0.2% at most, and the shears' e by under 2%, but the one k-point splits tetragonal HfO2's two equal principal values by up to 6%.", "In 16 polar cells VASP, along our DFT code's patterns of shifts, differed on average by 2.9% in the ions' part of ε33, 3.7% in e33 and 0.6% in C33.", "In 3 doped hafnias, the standard deviation between two or three quasi-random arrangements was 0 to 2% in the monoclinic phase's mean static permittivity, 1 to 5% in the polar one's, 18 to 39% in the tetragonal one's and 7 to 43% in e33.", "In 5 doped zirconias, the standard deviation between two or three quasi-random arrangements was 0 to 1% in the monoclinic phase's mean static permittivity, 1 to 10% in the polar one's, 2 to 7% in the tetragonal one's and 3 to 32% in e33."], "phases": {"polar orthorhombic (Pca2₁)": {"mean_static_permittivity": {"r²SCAN+rVV10": 25.0, "r²SCAN": 25.7, "PBEsol": 26.3, "LDA": 24.6, "HSE06": 24.6}, "static_permittivity_11_22_33": {"r²SCAN+rVV10": [21.5, 26.0, 27.4], "r²SCAN": [22.1, 27.0, 28.2], "PBEsol": [22.8, 27.9, 28.1], "LDA": [21.4, 26.0, 26.4], "HSE06": [21.2, 25.7, 27.0]}, "mean_optical_permittivity": {"r²SCAN+rVV10": 5.14, "r²SCAN": 5.12, "PBEsol": 5.61, "LDA": 5.59, "HSE06": 4.76}, "e33_C_per_m2": {"r²SCAN+rVV10": -1.26, "r²SCAN": -1.09, "PBEsol": -1.19, "LDA": -1.39, "HSE06": -1.02}, "e31_C_per_m2": {"r²SCAN+rVV10": -1.32, "r²SCAN": -1.58, "PBEsol": -1.24, "LDA": -0.87, "HSE06": -1.62}, "e32_C_per_m2": {"r²SCAN+rVV10": -1.66, "r²SCAN": -1.65, "PBEsol": -1.56, "LDA": -1.5, "HSE06": -1.54}, "e15_C_per_m2": {"r²SCAN+rVV10": -0.18, "r²SCAN": -0.23, "PBEsol": -0.19, "LDA": -0.11, "HSE06": -0.24}, "e24_C_per_m2": {"r²SCAN+rVV10": 0.71, "r²SCAN": 0.71, "PBEsol": 0.74, "LDA": 0.76, "HSE06": 0.63}, "d33_pm_per_V": {"r²SCAN+rVV10": -1.7, "r²SCAN": -1.0, "PBEsol": -1.6, "LDA": -2.5, "HSE06": -0.8}, "d31_pm_per_V": {"r²SCAN+rVV10": -1.8, "r²SCAN": -3.0, "PBEsol": -1.7, "LDA": -0.2, "HSE06": -3.3}, "d32_pm_per_V": {"r²SCAN+rVV10": -3.0, "r²SCAN": -2.9, "PBEsol": -3.0, "LDA": -2.9, "HSE06": -2.4}, "d15_pm_per_V": {"r²SCAN+rVV10": -2.2, "r²SCAN": -2.9, "PBEsol": -2.4, "LDA": -1.3, "HSE06": -3.1}, "d24_pm_per_V": {"r²SCAN+rVV10": 8.6, "r²SCAN": 8.7, "PBEsol": 9.7, "LDA": 9.4, "HSE06": 7.4}, "d33f_pm_per_V": {"r²SCAN+rVV10": -3.25, "r²SCAN": -2.8, "PBEsol": -3.17, "LDA": -3.56, "HSE06": -2.51}, "C11_C22_C33_GPa": {"r²SCAN+rVV10": [376, 386, 388], "r²SCAN": [357, 385, 390], "PBEsol": [365, 373, 375], "LDA": [398, 392, 389], "HSE06": [358, 400, 405]}, "C23_C13_C12_GPa": {"r²SCAN+rVV10": [131, 115, 149], "r²SCAN": [131, 107, 139], "PBEsol": [130, 116, 148], "LDA": [139, 132, 167], "HSE06": [134, 106, 139]}, "C44_C55_C66_GPa": {"r²SCAN+rVV10": [82, 84, 116], "r²SCAN": [81, 79, 112], "PBEsol": [77, 79, 111], "LDA": [81, 87, 119], "HSE06": [85, 79, 113]}, "Hill_bulk_and_shear_moduli_GPa": {"r²SCAN+rVV10": [216, 105], "r²SCAN": [209, 102], "PBEsol": [211, 99], "LDA": [228, 105], "HSE06": [213, 105]}, "gap_eV": {"r²SCAN+rVV10": 3.67, "r²SCAN": 3.73, "PBEsol": 3.3, "LDA": 3.27, "HSE06": 4.71}, "lattice_constants_A": {"r²SCAN+rVV10": [5.266, 5.064, 5.102], "r²SCAN": [5.281, 5.075, 5.116], "PBEsol": [5.252, 5.054, 5.089], "LDA": [5.208, 5.02, 5.051], "HSE06": [5.262, 5.061, 5.1]}, "what_explains_them_in_r²SCAN+rVV10": {"volume_per_cation_site_A3": 34.02, "density_g_per_cm3": 5.984, "by_element": {"Zr": {"coordination": 6.7, "bond_A": 2.146, "bader_charge_e": 2.67, "mean_born_charge_e": 5.33, "shift_against_O_pm_per_MV_per_cm": 0.93, "shift_against_O_pm_per_percent_of_strain": -1.02}, "O": {"coordination": 3.4, "bond_A": 2.146, "bader_charge_e": -1.35, "mean_born_charge_e": -2.69}, "N": {"coordination": 3.8, "bond_A": 2.137, "bader_charge_e": -1.69, "mean_born_charge_e": -3.19, "shift_against_O_pm_per_MV_per_cm": 0.51, "shift_against_O_pm_per_percent_of_strain": -0.85}}, "largest_shear_stress_that_the_held_shape_leaves_GPa": 0.7, "anions'_mean_polar_shift_A": 0.273, "vacancies'_and_guest_anions'_sites": [{"what": "N", "bonded_sites": ["Zr", "Zr", "Zr", "Zr"], "nearest_vacancy_A": 4.2}, {"what": "N", "bonded_sites": ["Zr", "Zr", "Zr", "Zr"], "nearest_vacancy_A": 2.5}, {"what": "anion vacancy", "bonded_sites": ["Zr", "Zr", "Zr"]}], "effective_polar_frequency_per_cm": 307, "ions'_part_of_the_permittivity_33": {"linear": 22.3, "between fields of ±1 MV/cm": 22.3}, "with_the_ions_clamped": {"e33_C_per_m2": 0.62, "C33_GPa": 426}, "ions'_part_of_e33_C_per_m2": {"linear": -1.88, "between strains of ±0.5%": -1.89}}}, "tetragonal (P4₂/nmc)": {"mean_static_permittivity": {"r²SCAN+rVV10": 44.2, "r²SCAN": 50.0, "PBEsol": 47.0, "LDA": 38.6, "HSE06": 46.5}, "static_permittivity's_principal_values": {"r²SCAN+rVV10": [19.8, 55.3, 57.6], "r²SCAN": [19.7, 63.3, 67.1], "PBEsol": [21.3, 58.5, 61.2], "LDA": [21.8, 45.3, 48.6], "HSE06": [19.9, 57.5, 62.1]}, "mean_optical_permittivity": {"r²SCAN+rVV10": 5.22, "r²SCAN": 5.18, "PBEsol": 5.71, "LDA": 5.72, "HSE06": 4.83}, "Hill_bulk_and_shear_moduli_GPa": {"r²SCAN+rVV10": [193, 74]}, "gap_eV": {"r²SCAN+rVV10": 3.95, "r²SCAN": 3.99, "PBEsol": 3.45, "LDA": 3.37, "HSE06": 5.01}, "lattice_constants_A": {"r²SCAN+rVV10": [5.181, 5.089, 5.084], "r²SCAN": [5.206, 5.101, 5.096], "PBEsol": [5.159, 5.076, 5.072], "LDA": [5.096, 5.037, 5.033], "HSE06": [5.181, 5.082, 5.078]}, "share_of_Hf_and_Zr_with_eight_bonds_of_those_that_vacancies_allow": {"r²SCAN+rVV10": 1.0, "r²SCAN": 1.0, "PBEsol": 1.0, "LDA": 1.0, "HSE06": 1.0}, "what_explains_them_in_r²SCAN+rVV10": {"volume_per_cation_site_A3": 33.51, "density_g_per_cm3": 6.075, "by_element": {"Zr": {"coordination": 6.7, "bond_A": 2.16, "bader_charge_e": 2.68, "mean_born_charge_e": 5.43, "shift_against_O_pm_per_MV_per_cm": 1.98}, "O": {"coordination": 3.4, "bond_A": 2.159, "bader_charge_e": -1.35, "mean_born_charge_e": -2.74}, "N": {"coordination": 3.8, "bond_A": 2.165, "bader_charge_e": -1.74, "mean_born_charge_e": -3.38, "shift_against_O_pm_per_MV_per_cm": 0.88}}, "largest_shear_stress_that_the_held_shape_leaves_GPa": 0.5, "anions'_mean_tetragonal_shift_along_a_b_c_A": [0.24, 0.0, 0.0], "vacancies'_and_guest_anions'_sites": [{"what": "N", "bonded_sites": ["Zr", "Zr", "Zr", "Zr"], "nearest_vacancy_A": 2.6}, {"what": "anion vacancy", "bonded_sites": ["Zr", "Zr", "Zr", "Zr"]}, {"what": "N", "bonded_sites": ["Zr", "Zr", "Zr", "Zr"], "nearest_vacancy_A": 2.6}], "effective_polar_frequency_per_cm": 223, "ions'_part_of_the_permittivity_33": {"linear": 50.0, "between fields of ±1 MV/cm": 50.0}}}, "monoclinic (P2₁/c)": {"mean_static_permittivity": {"r²SCAN+rVV10": 19.7, "r²SCAN": 20.2, "PBEsol": 20.7, "LDA": 19.5, "HSE06": 19.3}, "static_permittivity's_principal_values": {"r²SCAN+rVV10": [16.6, 20.8, 21.8], "r²SCAN": [17.1, 21.2, 22.2], "PBEsol": [17.4, 21.7, 22.9], "LDA": [16.4, 20.4, 21.6], "HSE06": [16.7, 20.2, 21.2]}, "mean_optical_permittivity": {"r²SCAN+rVV10": 4.96, "r²SCAN": 4.93, "PBEsol": 5.39, "LDA": 5.38, "HSE06": 4.59}, "Hill_bulk_and_shear_moduli_GPa": {"r²SCAN+rVV10": [190, 93]}, "gap_eV": {"r²SCAN+rVV10": 3.84, "r²SCAN": 3.88, "PBEsol": 3.44, "LDA": 3.4, "HSE06": 4.87}, "lattice_constants_A": {"r²SCAN+rVV10": [5.308, 5.145, 5.221], "r²SCAN": [5.334, 5.164, 5.223], "PBEsol": [5.305, 5.141, 5.205], "LDA": [5.252, 5.099, 5.175], "HSE06": [5.321, 5.157, 5.199]}, "what_explains_them_in_r²SCAN+rVV10": {"angles_deg": [90.0, 90.0, 99.3], "volume_per_cation_site_A3": 35.17, "density_g_per_cm3": 5.788, "by_element": {"Zr": {"coordination": 6.6, "bond_A": 2.142, "bader_charge_e": 2.67, "mean_born_charge_e": 5.27, "shift_against_O_pm_per_MV_per_cm": 0.57}, "N": {"coordination": 3.8, "bond_A": 2.141, "bader_charge_e": -1.71, "mean_born_charge_e": -3.22, "shift_against_O_pm_per_MV_per_cm": -0.01}, "O": {"coordination": 3.4, "bond_A": 2.143, "bader_charge_e": -1.34, "mean_born_charge_e": -2.66}}, "largest_shear_stress_that_the_held_shape_leaves_GPa": 0.4, "vacancies'_and_guest_anions'_sites": [{"what": "N", "bonded_sites": ["Zr", "Zr", "Zr", "Zr"], "nearest_vacancy_A": 4.1}, {"what": "N", "bonded_sites": ["Zr", "Zr", "Zr", "Zr"], "nearest_vacancy_A": 2.5}, {"what": "anion vacancy", "bonded_sites": ["Zr", "Zr", "Zr"]}], "effective_polar_frequency_per_cm": 351, "ions'_part_of_the_permittivity_33": {"linear": 15.7, "between fields of ±1 MV/cm": 15.7}}}}, "changes": {"from": "ZrO2, stress-free", "the polar phase's mean static permittivity": {"r²SCAN+rVV10": 0.0, "r²SCAN": -0.1, "PBEsol": -0.1, "LDA": 0.1, "HSE06": -0.2, "methods_agree_on_the_sign": "too close to tell"}, "the polar phase's e33, in C/m²": {"r²SCAN+rVV10": 0.4, "r²SCAN": 0.39, "PBEsol": 0.37, "LDA": 0.39, "HSE06": 0.39, "methods_agree_on_the_sign": "yes"}, "the polar phase's d33 with its plane clamped, in pm/V": {"r²SCAN+rVV10": 1.18, "r²SCAN": 1.1, "PBEsol": 1.12, "LDA": 1.2, "HSE06": 1.05, "methods_agree_on_the_sign": "yes"}, "the tetragonal phase's mean static permittivity": {"r²SCAN+rVV10": -4.5, "r²SCAN": -6.8, "PBEsol": -4.5, "LDA": -1.6, "HSE06": -5.8, "methods_agree_on_the_sign": "yes"}, "the monoclinic phase's mean static permittivity": {"r²SCAN+rVV10": -0.1, "r²SCAN": 0.1, "PBEsol": 0.1, "LDA": 0.0, "HSE06": 0.1, "methods_agree_on_the_sign": "too close to tell"}}, "r²SCAN+rVV10_structure_of_the_polar_phase": {"cell_A": [[10.532, 0.0, 0.0], [0.0, 10.129, 0.0], [0.0, 0.0, 10.205]], "fractional_positions": {"Zr": "0.9857 0.9928 0.9997; 0.9731 0.9715 0.4862; 0.0153 0.7567 0.7506; 0.0130 0.7567 0.2492; 0.9825 0.4944 0.0053; 0.9882 0.4835 0.5036; 0.0113 0.2696 0.7650; 0.0164 0.2599 0.2509; 0.7677 0.9923 0.7510; 0.7661 0.9895 0.2498; 0.7347 0.7597 0.9997; 0.7351 0.7581 0.5010; 0.7639 0.4934 0.7493; 0.7672 0.4915 0.2535; 0.7336 0.2584 0.0022; 0.7352 0.2572 0.5022; 0.4842 0.9914 0.0006; 0.4831 0.9904 0.5009; 0.5143 0.7592 0.7515; 0.5155 0.7592 0.2492; 0.4836 0.4936 0.9969; 0.4892 0.4959 0.4982; 0.5158 0.2587 0.7507; 0.5181 0.2593 0.2493; 0.2629 0.9921 0.7518; 0.2638 0.9911 0.2514; 0.2342 0.7587 0.9983; 0.2334 0.7582 0.4999; 0.2604 0.4864 0.7421; 0.2658 0.4959 0.2473; 0.2363 0.2591 0.0004; 0.2503 0.2657 0.4923", "O": "0.8656 0.8578 0.8744; 0.8789 0.8513 0.6279; 0.8848 0.8571 0.1207; 0.9323 0.5906 0.8219; 0.8173 0.5873 0.5688; 0.9373 0.5837 0.3160; 0.8159 0.5923 0.0726; 0.8641 0.3603 0.8797; 0.8807 0.3542 0.6304; 0.8692 0.3533 0.3791; 0.8836 0.3560 0.1274; 0.9343 0.0914 0.8208; 0.8359 0.0975 0.5750; 0.9306 0.0941 0.3222; 0.8183 0.0918 0.0695; 0.6156 0.8955 0.8749; 0.6336 0.8975 0.6244; 0.6117 0.8939 0.3747; 0.6341 0.8935 0.1241; 0.6827 0.6612 0.8195; 0.5643 0.6617 0.5724; 0.6810 0.6570 0.3210; 0.5655 0.6608 0.0675; 0.6146 0.3939 0.8743; 0.6353 0.3937 0.6242; 0.6190 0.3930 0.3753; 0.6349 0.3946 0.1250; 0.6836 0.1605 0.8206; 0.5691 0.1568 0.5725; 0.6816 0.1576 0.3234; 0.5676 0.1584 0.0722; 0.3657 0.8573 0.8752; 0.3812 0.8564 0.6249; 0.3647 0.8580 0.3750; 0.3837 0.8576 0.1251; 0.4319 0.5902 0.8172; 0.3141 0.5870 0.5643; 0.4339 0.5932 0.3189; 0.3164 0.5917 0.0684; 0.3629 0.3557 0.8699; 0.3918 0.3593 0.6206; 0.3717 0.3619 0.3689; 0.3855 0.3569 0.1212; 0.4308 0.0922 0.8227; 0.3083 0.0932 0.5755; 0.4273 0.0971 0.3269; 0.3175 0.0931 0.0752; 0.1153 0.8915 0.8736; 0.1283 0.8988 0.6219; 0.1183 0.8907 0.3713; 0.1347 0.8948 0.1230; 0.1843 0.6586 0.8160; 0.0678 0.6561 0.5717; 0.1844 0.6611 0.3188; 0.0671 0.6609 0.0670; 0.1151 0.3984 0.8794; 0.1215 0.3960 0.3701; 0.1352 0.3936 0.1243; 0.1769 0.1563 0.8245; 0.1738 0.1524 0.3366; 0.0685 0.1599 0.0744", "N": "0.8660 0.8523 0.3736; 0.1294 0.3618 0.6216"}}, "run_times": ["one phase's search with PET-MAD, and its r²SCAN+rVV10 relaxations in our DFT code, 2 runs (95 atoms): 1,116 to 1,237 s each on 4 vCPUs (AMD EPYC).", "one phase's search with PET-MAD, and its r²SCAN+rVV10 relaxations in our DFT code, 4 runs (95 atoms): 667 to 2,315 s each on 8 vCPUs (AMD EPYC).", "r²SCAN+rVV10 relaxations and responses to fields and strains, for 3 phases, in our DFT code (95 atoms): 2,488 s on 16 vCPUs (AMD EPYC).", "the phases relaxed again in r²SCAN, in our DFT code, with steps from PET-MAD (95 atoms): 112 s on 8 vCPUs (AMD EPYC).", "r²SCAN relaxations and responses to fields and strains, for 3 phases, in our DFT code (95 atoms): 1,032 s on 16 vCPUs (AMD EPYC).", "the phases relaxed again in PBEsol, in our DFT code, with steps from PET-MAD (95 atoms): 87 s on 8 vCPUs (AMD EPYC).", "PBEsol relaxations and responses to fields and strains, for 3 phases, in our DFT code (95 atoms): 695 s on 16 vCPUs (AMD EPYC).", "the phases relaxed again in LDA, in our DFT code, with steps from PET-MAD (95 atoms): 97 s on 8 vCPUs (AMD EPYC).", "LDA relaxations and responses to fields and strains, for 3 phases, in our DFT code (95 atoms): 626 s on 16 vCPUs (AMD EPYC).", "HSE06 relaxations and responses to fields and strains, for 3 phases, in our DFT code (95 atoms): 303 s on one H200."]}